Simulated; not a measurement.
{"formula": "Cd2OSe", "space_group": "I-42d", "property": "point defect", "of": {"defect": "F on O's site"}, "method": {"name": "r²SCAN supercell at one k-point, searched from several starting structures in PBEsol, relaxed in VASP, given its energies by single points in our DFT code, corrected for its size, and set against HSE06's band edges", "program": "VASP 6.6.1 for the supercells' structures, with our DFT code for their energies, our DFT code for the band edges and the permittivity, and pydefect 0.10.1 for the correction", "known_error": "Twenty donors' levels were 0.15 eV from measured ones on average, but the seven deeper than 0.1 eV were 0.4 off and the worst 1.4; formation energies were 0.5 eV off for Schottky and Frenkel pairs, nearly all in halides, and a like calculation of neutral oxygen vacancies was 0.8 eV off. All those tests but the oxygen vacancies' had VASP's energies for the supercells, and not our DFT code's. The cells weren't relaxed again in our DFT code, which would usually change the energies only slightly."}, "notes": ["Charges from +1 to −1 were calculated, in a supercell of 48 atoms whose images lie 10.4 Å apart. There, at one mean-value k-point, away from Γ, VASP relaxed nine defect structures with PBEsol, and then, with r²SCAN, the best at each charge that the defect held. A relaxation stops, often at its first step in the second functional, once it is predicted to gain under 4 meV more in the first or 8 meV in the second, and that gain is counted. One that runs out of steps may have up to 50 meV left. The size correction (after Kumagai and Oba) uses a static permittivity of 12.2 to 12.7 by axis, from our DFT code's perturbation theory with r²SCAN. That functional gives this crystal a direct gap of only 0.29 eV, so the permittivity is a rough one, from a coarse k-mesh that avoids the points of high symmetry.", "Only the nearest neighbours are listed, so longer bonds may be left out.", "The remaining notes are on the crystal's structure and ground state.", "The gap of an oxide of Zn, Cd, In or tetravalent Sn in r²SCAN is often half the real one."], "caution": "Some of these results are doubtful; see the notes after them.", "structure": {"cell": {"a": 5.609, "c": 10.962}, "sites": [["Cd", "8d", 0.1815, 0.25, 0.125], ["O", "4a", 0, 0, 0], ["Se", "4b", 0, 0, 0.5]], "relaxed_in": "r²SCAN", "starting_structure": "a calculated one from the Alexandria database"}, "values": {"host_band_gap_eV": 0.84, "stable_charges": [1, 0], "transition_levels": [{"charges": "+1/0", "above_valence_band_eV": 0.83, "below_conduction_band_eV": 0.01, "kind": "shallow donor"}], "formation_energy_with_fermi_level_at_valence_band_top_eV": {"+1": -1.11, "0": -0.28}, "formation_energy_with_fermi_level_in_mid_gap_eV": -0.69, "growth_for_these_energies": {"favours_the_defect": "most", "chemical_potentials_from_elements_at_0_K_eV": {"F": -3.75, "O": -2.51}, "in_equilibrium_with": ["the phases into which the crystal would decompose, in its place", "elemental Cd", "solid CdO from the Materials Project", "solid Cd₄OF₆ from the Materials Project"]}}, "ground_state": {"method": "r²SCAN", "program": "our DFT code", "energy_above_hull_meV_per_atom": 84, "magnetic_order": "none"}, "notes_on_the_results": {"notes": ["Its formation energy is below zero at every Fermi level, so either the crystal takes up this defect in bulk, or a competing phase that would limit it isn't listed.", "Aligned by the mean electrostatic potential, HSE06's valence-band top lies 0.36 eV below r²SCAN's, and its conduction-band bottom 0.19 eV above r²SCAN's, whose gap is 0.28 eV with the supercell's settings. Unless it is said below, a deep level stays put while those edges move, so its depth changes by that edge's shift.", "The formation energies and levels are from single points in our DFT code with r²SCAN, at the same k-point, on the structures that VASP relaxed: the perfect cell's and the defect's at charges of +1 and −1. The elements' energies are our DFT code's too, as the chemical potentials are. The structures, the spins, the orbitals that decide which states count and the band masses are VASP's. So are r²SCAN's own gap and band edges above.", "The level (+1/0) is shallow: no deeper state of its electron was found by a search that began in PBEsol, and a hydrogen-like model with a calculated band mass of 0.092 free-electron masses binds it by under 0.01 eV.", "At a charge of +1, it has 4 Cd at 2.43 Å, where O had 4 Cd at 2.21 Å.", "These energies put the crystal 84 meV per atom above its competing phases of other formulas, so it is taken as level with them, which narrows the chemical potentials' range or fixes them.", "At a charge of −1 the extra electrons spread widely from each of the search's usual starting structures that settled in PBEsol, whose conduction band lies too low. So three distorted starting structures were relaxed again at a k-point where that band lies 0.90 eV higher. The lowest structure that kept those electrons localised was relaxed in r²SCAN at the usual k-point, and kept them there too.", "With the Fermi level at the valence-band top, the formation energy is 2.72 eV at a charge of −1. By these runs that charge is never stable, and in a larger cell the defect may not keep it.", "F₂ and O₂ are taken as no richer than at 1000 K and 1 bar, and all else is at 0 K. No growth is in equilibrium with so unstable a crystal. Its own atoms' chemical potentials are on average 0.08 eV higher than those that are used, and one element's may be many times that, which would shift the formation energies, but not the levels."]}, "run_times": {"this_property": ["Our DFT code, r²SCAN single point, 4 runs: from 8 s (8 atoms, 75 k-points) to 45 s (48 atoms, 1 k-point, charged cell) on 4 vCPUs (Intel Xeon), summing to 1.9 min.", "Our DFT code, HSE06 single point (8 atoms, 5×5×5 k-mesh): 34 s on 16 vCPUs (AMD EPYC).", "Our DFT code, HSE06 single point with band energies (8 atoms, 5×5×5 k-mesh, bands at 3 k-points): 47 s on 16 vCPUs (AMD EPYC).", "Our DFT code, r²SCAN single point with band energies (8 atoms, 5×5×5 k-mesh, bands at 4 k-points): 7 s on 4 vCPUs (AMD EPYC).", "Our DFT code, r²SCAN DFPT permittivity and Born charges with their ground state (8 atoms, 75 k-points): 7.1 min on 4 vCPUs (Intel Xeon 6975P-C).", "Our DFT code, r²SCAN DFPT Γ-point phonons with their ground state (8 atoms, 75 k-points): 57 min on 4 vCPUs (Intel Xeon Platinum 8375C).", "pydefect, finite-size charge corrections, 9 runs: 2 s each on 4 vCPUs, summing to 18 s.", "Its runs, timed or not, include those on the perfect crystal, and any on an element, but not those behind its hull of competing phases."]}}